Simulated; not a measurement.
{"material": "amorphous Si₀.₆Ga₀.₄O₁.₈ on monolayer MoS₂", "family": "amorphous insulators on monolayer channels", "design": {"channel": "MoS2", "host": "Si", "guest": "Ga", "share": 0.4, "nitrogen": 0}, "what": "one cell of amorphous Si₀.₆Ga₀.₄O₁.₈", "formula": "Ga16O72Si24", "method": "Quenched from the melt with the learned potential PET-MAD, which also gave the vibrations, and relaxed with its cell in r²SCAN (our DFT code). The gap with vibrations is from one snapshot, so its difference from the gap at rest is noisy. A gap is at Γ. It passes over one filled level for every 20 anions, and up to as many empty ones that are spread over fewer than ten atoms. The optical permittivity is from r²SCAN in VASP.", "check_against_measurements": {"summary": "This method failed its check, against 20 barriers for holes by photoemission on MoS₂ and WS₂ of one or more layers. A change of insulator was 1.31 eV off (root mean square), where 0.5 was allowed and predicting no change gives 1.28. The values were 1.0 eV off, and the worst, one each of TiO₂ and ZnO, 2.5 eV. Three changes of channel on silica were 0.95 eV off, against 0.57. Six conduction edges by internal photoemission were from 0.4 eV too low to 1.4 eV too high. These figures are from before hydrogen was tethered to the anions in the melt. The channel's gap, which the barrier for electrons subtracts, is unchecked, as are the density, the permittivity and the bonds.", "properties": {}}, "caveats": ["By our own rule, a cell is partly crystallised if its cations' strongest Bragg peak is over half a perfect crystal's. Glassy ones have 0.15 to 0.4 of it, and some lie between.", "The hybrid's gaps of these glasses can miss those of real films by about 2 eV either way. Silica's is 9.9 eV against a measured 8.9 (Afanas'ev and Stesmans, 2000)."], "quench_ps": 13.8, "partly_crystallised": false, "density_g_cm3": 2.993, "optical_permittivity_zz": 2.432, "gap_ev": {"r2scan": 3.931, "hse06": 5.135, "dielectric_dependent_pbe0": 7.601, "dielectric_dependent_pbe0_with_vibrations": 7.271}, "cations": {"Ga": {"anions_around": 4.125, "median_bond_angstrom": 1.859}, "Si": {"anions_around": 4.0, "median_bond_angstrom": 1.622}}, "largest_force_left_ev_angstrom": 0.022, "structure_from_learned_potential": {"lattice_angstrom": [[11.76, 0.0, 0.0], [0.0, 11.76, 0.0], [0.0, 0.0, 11.76]], "sites_fractional": [["O", 0.2476, 0.241, 0.3079], ["O", 0.546, 0.8201, 0.2312], ["O", 0.6907, 0.1902, 0.0658], ["Si", 0.5002, 0.9681, 0.5674], ["O", 0.4002, 0.3799, 0.1331], ["Si", 0.1589, 0.9762, 0.9761], ["Si", 0.2585, 0.6127, 0.2642], ["O", 0.4758, 0.6647, 0.3712], ["Si", 0.2444, 0.9659, 0.5903], ["O", 0.2077, 0.349, 0.5287], ["O", 0.2446, 0.7252, 0.7516], ["O", 0.6465, 0.2562, 0.4633], ["O", 0.4606, 0.1389, 0.8197], ["O", 0.2037, 0.8684, 0.5032], ["O", 0.9518, 0.4948, 0.1893], ["Si", 0.4338, 0.7611, 0.2795], ["Ga", 0.0329, 0.2004, 0.0086], ["Si", 0.6595, 0.9443, 0.9557], ["O", 0.4179, 0.3267, 0.6739], ["Si", 0.0611, 0.5332, 0.1168], ["O", 0.3538, 0.6869, 0.1926], ["Ga", 0.6746, 0.5868, 0.6424], ["Ga", 0.3919, 0.3122, 0.2727], ["Si", 0.6873, 0.6913, 0.878], ["O", 0.836, 0.5764, 0.6469], ["O", 0.7018, 0.8548, 0.3992], ["O", 0.9007, 0.2604, 0.0531], ["O", 0.0231, 0.4785, 0.497], ["Ga", 0.4231, 0.0628, 0.9609], ["O", 0.7631, 0.835, 0.1894], ["O", 0.0881, 0.314, 0.9049], ["O", 0.8128, 0.4411, 0.4045], ["Ga", 0.266, 0.2228, 0.4698], ["O", 0.4929, 0.0184, 0.4408], ["O", 0.5626, 0.074, 0.6344], ["O", 0.3957, 0.5515, 0.7219], ["Si", 0.5876, 0.1116, 0.7621], ["O", 0.6624, 0.6623, 0.511], ["Ga", 0.8803, 0.4634, 0.5459], ["O", 0.6266, 0.6716, 0.7585], ["O", 0.5494, 0.4466, 0.3299], ["Ga", 0.8778, 0.723, 0.6957], ["O", 0.1659, 0.932, 0.7016], ["O", 0.7775, 0.9712, 0.0188], ["O", 0.227, 0.6805, 0.3816], ["Si", 0.8559, 0.8964, 0.1086], ["Si", 0.1218, 0.2072, 0.2545], ["Ga", 0.6817, 0.3671, 0.349], ["Ga", 0.9675, 0.7138, 0.9317], ["O", 0.8027, 0.8171, 0.6021], ["O", 0.1575, 0.9508, 0.1109], ["O", 0.3354, 0.3225, 0.9232], ["Si", 0.448, 0.4556, 0.6392], ["O", 0.5923, 0.4493, 0.6436], ["Si", 0.4528, 0.5303, 0.383], ["Si", 0.2204, 0.8184, 0.3784], ["O", 0.6624, 0.5848, 0.961], ["O", 0.1522, 0.4331, 0.0916], ["O", 0.5794, 0.8585, 0.5821], ["O", 0.0248, 0.5897, 0.996], ["O", 0.2855, 0.0147, 0.937], ["O", 0.0613, 0.0648, 0.9404], ["O", 0.1028, 0.0759, 0.2963], ["O", 0.1908, 0.548, 0.6313], ["Si", 0.6728, 0.4468, 0.9591], ["Ga", 0.586, 0.1151, 0.1473], ["O", 0.8124, 0.3447, 0.6256], ["O", 0.5465, 0.3856, 0.9533], ["O", 0.3327, 0.4997, 0.3118], ["O", 0.1365, 0.2061, 0.1203], ["O", 0.7309, 0.4101, 0.0767], ["Si", 0.0772, 0.963, 0.2222], ["O", 0.2314, 0.0911, 0.5393], ["Ga", 0.3401, 0.2473, 0.7799], ["O", 0.7856, 0.2985, 0.2481], ["Si", 0.2619, 0.588, 0.7423], ["O", 0.0182, 0.752, 0.7689], ["O", 0.1412, 0.6134, 0.1972], ["Si", 0.075, 0.2711, 0.7727], ["O", 0.5473, 0.9899, 0.0284], ["O", 0.1129, 0.8566, 0.3018], ["O", 0.8258, 0.7033, 0.8491], ["O", 0.7541, 0.4094, 0.8546], ["Si", 0.1235, 0.4382, 0.5818], ["O", 0.4254, 0.4974, 0.5123], ["O", 0.056, 0.3806, 0.6909], ["Ga", 0.6613, 0.3073, 0.6078], ["O", 0.9495, 0.2105, 0.7798], ["Si", 0.1463, 0.8182, 0.7763], ["O", 0.9432, 0.9711, 0.1862], ["O", 0.6473, 0.0195, 0.2533], ["O", 0.5254, 0.2127, 0.2584], ["O", 0.9337, 0.8111, 0.04], ["O", 0.2202, 0.529, 0.856], ["Si", 0.4421, 0.3222, 0.0185], ["Ga", 0.8242, 0.2982, 0.7784], ["Si", 0.7794, 0.2837, 0.1071], ["Ga", 0.5285, 0.1613, 0.4063], ["O", 0.347, 0.856, 0.3321], ["Ga", 0.9218, 0.3902, 0.2943], ["O", 0.028, 0.2844, 0.3166], ["O", 0.4127, 0.2659, 0.4333], ["O", 0.6503, 0.0169, 0.8374], ["O", 0.3776, 0.9456, 0.6257], ["O", 0.6708, 0.2221, 0.7428], ["Si", 0.6891, 0.7969, 0.5227], ["Ga", 0.2016, 0.414, 0.9519], ["O", 0.1954, 0.209, 0.7462], ["O", 0.4588, 0.1865, 0.0479], ["Si", 0.6632, 0.8846, 0.2705], ["O", 0.6446, 0.8098, 0.9336], ["O", 0.1384, 0.8535, 0.9095]]}, "structure_after_r2scan": {"lattice_angstrom": [[11.485, 0.141, 0.167], [0.141, 11.696, 0.227], [0.167, 0.227, 12.158]], "sites_fractional": [["O", 0.249, 0.236, 0.3062], ["O", 0.5488, 0.823, 0.2478], ["O", 0.6981, 0.1938, 0.0745], ["Si", 0.499, 0.968, 0.5679], ["O", 0.3954, 0.3831, 0.133], ["Si", 0.161, 0.9714, 0.9753], ["Si", 0.2588, 0.6155, 0.264], ["O", 0.4674, 0.6648, 0.3837], ["Si", 0.2336, 0.9604, 0.5797], ["O", 0.205, 0.3461, 0.5323], ["O", 0.246, 0.7266, 0.7473], ["O", 0.6482, 0.2587, 0.4639], ["O", 0.4639, 0.1435, 0.8321], ["O", 0.1844, 0.8648, 0.5002], ["O", 0.9516, 0.5094, 0.1949], ["Si", 0.4326, 0.7642, 0.2915], ["Ga", 0.0415, 0.2001, 0.0151], ["Si", 0.6592, 0.9408, 0.9552], ["O", 0.4195, 0.3273, 0.6802], ["Si", 0.0627, 0.5369, 0.116], ["O", 0.3605, 0.6936, 0.203], ["Ga", 0.6729, 0.5911, 0.6468], ["Ga", 0.3898, 0.3166, 0.2717], ["Si", 0.6804, 0.6906, 0.8742], ["O", 0.8377, 0.5738, 0.6521], ["O", 0.7153, 0.8552, 0.3977], ["O", 0.9136, 0.2635, 0.0751], ["O", 0.0277, 0.4898, 0.5045], ["Ga", 0.4237, 0.0659, 0.9706], ["O", 0.7663, 0.8321, 0.1889], ["O", 0.0832, 0.3137, 0.9047], ["O", 0.8189, 0.4414, 0.4062], ["Ga", 0.26, 0.2231, 0.4654], ["O", 0.5014, 0.0254, 0.4463], ["O", 0.5445, 0.0682, 0.6465], ["O", 0.4013, 0.5548, 0.7167], ["Si", 0.585, 0.1075, 0.763], ["O", 0.6698, 0.664, 0.5143], ["Ga", 0.8798, 0.4692, 0.5434], ["O", 0.6247, 0.6797, 0.7565], ["O", 0.5519, 0.4538, 0.3321], ["Ga", 0.8805, 0.7191, 0.6974], ["O", 0.1574, 0.9322, 0.6939], ["O", 0.7792, 0.9656, 0.0127], ["O", 0.2145, 0.6774, 0.3768], ["Si", 0.858, 0.8931, 0.1035], ["Si", 0.1276, 0.2038, 0.2458], ["Ga", 0.6854, 0.3743, 0.3548], ["Ga", 0.9627, 0.7123, 0.929], ["O", 0.8139, 0.8142, 0.597], ["O", 0.1609, 0.9376, 0.1061], ["O", 0.331, 0.3219, 0.9296], ["Si", 0.4488, 0.4553, 0.6382], ["O", 0.5953, 0.4512, 0.6376], ["Si", 0.4484, 0.5288, 0.3889], ["Si", 0.2073, 0.8166, 0.3798], ["O", 0.6509, 0.58, 0.9513], ["O", 0.1455, 0.4274, 0.0892], ["O", 0.5885, 0.862, 0.5798], ["O", 0.0279, 0.5898, 0.9955], ["O", 0.2895, 0.0139, 0.9371], ["O", 0.0596, 0.0645, 0.949], ["O", 0.1027, 0.0708, 0.2818], ["O", 0.1963, 0.5473, 0.6324], ["Si", 0.6703, 0.442, 0.9541], ["Ga", 0.5869, 0.1186, 0.1511], ["O", 0.8151, 0.3445, 0.6214], ["O", 0.5444, 0.3791, 0.9569], ["O", 0.3319, 0.4991, 0.3149], ["O", 0.1539, 0.2034, 0.1159], ["O", 0.7359, 0.4133, 0.0666], ["Si", 0.0764, 0.9592, 0.2133], ["O", 0.2202, 0.088, 0.5292], ["Ga", 0.3417, 0.2506, 0.7902], ["O", 0.783, 0.3117, 0.2476], ["Si", 0.2631, 0.589, 0.7388], ["O", 0.0174, 0.7537, 0.7739], ["O", 0.1523, 0.6121, 0.1848], ["Si", 0.0747, 0.2711, 0.7773], ["O", 0.5505, 0.9903, 0.0318], ["O", 0.1026, 0.854, 0.2994], ["O", 0.8234, 0.699, 0.8478], ["O", 0.7489, 0.403, 0.8493], ["Si", 0.1254, 0.4407, 0.5873], ["O", 0.4196, 0.4897, 0.5138], ["O", 0.0572, 0.3841, 0.6968], ["Ga", 0.6632, 0.3061, 0.6027], ["O", 0.9498, 0.2078, 0.7813], ["Si", 0.1456, 0.821, 0.7753], ["O", 0.9422, 0.9712, 0.1735], ["O", 0.6514, 0.0199, 0.2523], ["O", 0.5277, 0.2174, 0.2595], ["O", 0.9381, 0.8057, 0.0379], ["O", 0.2187, 0.5263, 0.8493], ["Si", 0.4353, 0.3218, 0.0234], ["Ga", 0.8205, 0.2953, 0.7701], ["Si", 0.7832, 0.289, 0.1126], ["Ga", 0.5311, 0.1683, 0.4049], ["O", 0.3382, 0.8578, 0.3391], ["Ga", 0.9228, 0.3931, 0.289], ["O", 0.0299, 0.2826, 0.3051], ["O", 0.4092, 0.2711, 0.4295], ["O", 0.6525, 0.0128, 0.8374], ["O", 0.3696, 0.932, 0.6081], ["O", 0.6713, 0.2149, 0.7326], ["Si", 0.7, 0.7983, 0.5205], ["Ga", 0.1913, 0.4168, 0.9505], ["O", 0.1993, 0.2075, 0.7531], ["O", 0.4543, 0.1847, 0.0583], ["Si", 0.67, 0.8847, 0.2746], ["O", 0.6406, 0.8071, 0.934], ["O", 0.143, 0.8565, 0.9028]]}, "run_times": ["r²SCAN and HSE06 on the channel in our DFT code, 2 runs (3 to 12 atoms): 8 to 30 s each on 16 vCPUs (AMD EPYC, Intel Xeon).", "melt, quench and vibrations of the glass with PET-MAD, 6 runs (112 atoms): 2,393 to 4,398 s each on 4 vCPUs (AMD EPYC).", "r²SCAN relaxation of the glass in our DFT code, 6 runs (112 atoms): 117 to 2,294 s each on 16 vCPUs (AMD EPYC, Intel Xeon).", "levels of the glass in our DFT code, once with HSE06 and twice with dielectric-dependent PBE0, 6 runs (112 atoms): 257 to 358 s each on 16 vCPUs (AMD EPYC).", "melt and quench of the film with PET-MAD, 16 runs (138 atoms): 972 to 2,376 s each on 4 vCPUs (AMD EPYC, Intel Xeon).", "relaxation of the sheet on the film with PET-MAD and D3, 16 runs (174 atoms): 334 to 1,632 s each on 4 vCPUs (AMD EPYC, Intel Xeon).", "r²SCAN+rVV10 relaxation of the stack in our DFT code, 16 runs (174 atoms): 50 to 188 s each on 16 vCPUs (AMD EPYC, Intel Xeon)."]}